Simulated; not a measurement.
{"material": "amorphous SiO₂/largely crystalline HfO₂ with an oxide layer of 50% Ga and 50% Sn, at 3.6×10¹⁴ cations/cm²", "family": "thinner and thicker dipole layers between amorphous silica and largely crystalline hafnia", "design": {"dopant": "Sn", "codopant": "Ga", "share": 50, "cations": 4}, "added_cations_1e14_per_cm2": {"Ga": 1.81, "Sn": 1.81}, "method": "Learned potentials made this structure. NEP89 quenched the two films, and PET-MAD relaxed them, and then, with every mass set to 25 u, melted the middle of the stack at 5000 K, held it at 3200 K for 4.5 ps, cooled it to 1400 K in 9 ps and then to 100 K, and relaxed it. r²SCAN at 500 eV (PAW, Γ point, dipole correction) then relaxed it for up to 12 steps, towards 0.12 eV/Å. Atoms tagged 0 stayed where the potentials put them, and those tagged 2 moved as one body. The undoped stacks' and crystalline oxides' values were calculated beforehand in the DFT code, with the same PAW files. A threshold shift is the vacuum step of a blank, which is the same stack with a layer of HfO₂, less this stack's. The blank's layer has as many cations as this one. What HSE06 adds to the blank is taken from a blank with eight. No cell was tested for whether bonds still join the silica to the hafnia.", "check_against_measurements": "At this dose the method failed its check. With La, Al and Y, mean shifts from the blank were 0.165 V off, where predicting no shift gives 0.166, though the three came out in the measured order. From the stack with no layer, which wasn't the check's zero, they were 0.05 V off. The measured values were interpolated or scaled from other doses, and the other elements and quantities are unchecked at this one. No measured shift was compared for Ga. No measured shift was compared for Sn.", "limits": "There is no silicon channel, gate metal or fixed charge, and the layer was put at the interface by hand. The potentials have no explicit long-range electrostatics. PET-MAD's energies favour large dipoles more than r²SCAN's do, so it probably exaggerates differences between layers. The slab's free faces can set its gap. The melt's height is fixed by an assumed volume for each oxide, which the added thickness mostly repeats.", "note": "This is one small glass. Its step scatters from glass to glass by 0.6 to 1.2 V, depending on the layer, so only the mean of many is a prediction. A state's shares are as the DFT code divides it among the atoms, and another division would give other shares.", "zero_of_the_shifts": "The blank only adds HfO₂ to HfO₂, which should shift nothing, yet its vacuum step lies 0.21 ± 0.05 V from that of the stack with no layer, for an unknown cause. So the zero of these shifts is unsure by about that much, and those from the blank were mostly more negative than the measured ones.", "threshold_shift_of_all_cells_V": {"mean": 0.028, "standard_error": 0.079, "cells": 119, "mean_from_the_stack_with_no_layer": 0.277}, "r2SCAN": {"vacuum_step_hafnia_less_silica_eV": -1.253, "slab_gap_eV": 3.512, "highest_filled_state_shares": {"Si": 0.0, "O": 0.95, "Hf": 0.05, "Ga": 0.0, "Sn": 0.0}, "lowest_empty_state_shares": {"Si": 0.06, "O": 0.58, "Hf": 0.04, "Ga": 0.12, "Sn": 0.21}, "threshold_shift_V": 0.587, "largest_force_left_eV_per_angstrom": 0.1, "dopants": {"Ga": {"effective_coordination_number": 4.25, "oxygen_bond_angstrom": 1.905, "share_of_its_oxygens_on_Si": 0.67, "share_of_its_oxygens_on_Hf": 0.44}, "Sn": {"effective_coordination_number": 4.74, "oxygen_bond_angstrom": 1.996, "share_of_its_oxygens_on_Si": 0.5, "share_of_its_oxygens_on_Hf": 0.5}}, "Si_O_Si_bridges": 41, "oxygens_on_one_Si": 14, "O_O_bonds": 0}, "structure_from_the_learned_potentials": {"cell_angstrom": [10.5, 10.5, 28.0], "elements": "Si O Si O O O O O O Si O O Si O O O Si O O O Si O O O Si O O O O O Si O Si Si Si Si Si Si O O O O O Si Si O O O Si O O Si O Si Si O O Si O Si O O O O Si O O O O O Si O O O O Hf O O O O Hf O O Hf O Hf Hf O O O O O Hf O Hf O Hf O Hf Hf Hf O Hf O Hf O Hf O Hf O O Hf O O Hf O Hf O O O O O O Hf Hf Hf Hf O O O O Hf O O O O O O O O O Hf O O O O O O Ga O Sn Sn O O Ga", "tags": "11010110011110111000000011111010111100011100100100101001100110111001000112222112122212121111211211121212221122211211221112111221122222221111221211111111111", "positions_angstrom": [[6.404, 5.831, 15.618], [3.422, 3.2, 14.767], [9.562, 9.841, 6.606], [5.7, 4.619, 14.707], [8.583, 8.67, 5.997], [7.938, 2.209, 13.062], [0.538, 2.711, 15.168], [3.155, 3.699, 8.161], [9.185, 4.072, 5.901], [0.642, 5.487, 12.435], [2.349, 8.284, 13.296], [0.117, 9.132, 12.286], [7.348, 7.74, 9.858], [2.905, 9.26, 7.893], [3.665, 10.065, 10.411], [5.838, 3.661, 9.862], [2.736, 9.004, 9.491], [1.441, 1.63, 7.596], [7.373, 2.01, 6.08], [2.531, 6.176, 7.61], [7.741, 3.559, 6.532], [5.068, 5.57, 7.89], [2.299, 7.861, 5.67], [6.284, 1.317, 8.352], [0.741, 2.679, 11.373], [1.341, 2.809, 9.881], [8.976, 8.046, 10.234], [0.107, 4.114, 11.771], [10.009, 1.609, 11.444], [8.574, 0.166, 7.622], [4.728, 8.826, 10.813], [7.752, 3.458, 8.187], [1.135, 9.304, 13.657], [6.842, 2.6, 9.216], [5.454, 5.072, 10.573], [3.927, 8.153, 13.716], [7.122, 0.737, 7.095], [2.515, 6.272, 5.993], [0.587, 4.054, 7.616], [1.896, 2.264, 12.406], [4.785, 8.47, 12.379], [3.913, 5.328, 10.041], [2.121, 0.061, 5.692], [1.067, 1.28, 6.027], [8.544, 6.144, 13.408], [4.037, 5.784, 5.516], [10.129, 0.573, 5.693], [1.171, 8.772, 9.926], [3.575, 5.255, 8.445], [0.416, 9.106, 7.117], [5.243, 4.637, 12.158], [7.108, 8.424, 6.696], [3.788, 7.802, 9.905], [5.492, 5.781, 6.33], [1.964, 9.177, 6.567], [6.288, 8.873, 10.384], [9.895, 0.336, 14.008], [1.657, 3.068, 8.332], [7.347, 8.009, 8.256], [8.424, 1.383, 11.687], [7.955, 3.299, 15.3], [6.373, 9.893, 6.537], [2.138, 5.306, 12.937], [0.48, 6.659, 11.316], [10.498, 8.14, 10.902], [0.985, 2.749, 5.318], [1.237, 5.369, 5.445], [7.67, 1.98, 10.428], [6.233, 7.219, 6.064], [6.572, 4.59, 6.004], [0.334, 4.105, 6.015], [6.588, 6.288, 10.286], [9.675, 9.15, 17.58], [2.342, 8.247, 20.861], [0.58, 3.314, 22.676], [4.091, 7.134, 21.148], [5.837, 5.727, 20.662], [7.53, 4.425, 19.037], [6.02, 7.076, 16.644], [7.596, 0.507, 22.613], [5.794, 0.667, 18.548], [4.087, 3.318, 22.675], [0.586, 0.505, 22.619], [4.085, 1.883, 21.15], [1.939, 6.394, 16.652], [0.591, 7.131, 21.155], [9.212, 5.69, 18.588], [7.583, 3.316, 22.672], [0.181, 8.531, 14.762], [6.883, 4.906, 16.867], [9.192, 6.796, 16.888], [1.952, 0.114, 14.316], [9.334, 4.466, 22.25], [7.982, 10.39, 12.054], [5.92, 5.821, 18.544], [2.33, 0.47, 20.665], [9.22, 0.295, 18.55], [0.577, 6.619, 18.909], [7.748, 3.142, 17.444], [2.333, 4.466, 22.25], [3.16, 10.113, 16.228], [5.835, 2.998, 20.855], [0.522, 7.77, 16.632], [4.084, 5.757, 22.616], [0.581, 1.88, 21.148], [4.098, 8.566, 22.676], [7.759, 8.321, 16.985], [7.678, 6.336, 14.788], [5.836, 4.467, 22.244], [7.591, 8.566, 22.674], [5.842, 8.25, 20.853], [8.663, 9.299, 13.54], [2.102, 3.807, 17.986], [9.334, 5.726, 20.669], [2.528, 5.789, 18.402], [4.199, 1.954, 18.986], [9.344, 9.719, 22.245], [9.345, 8.248, 20.861], [2.501, 1.554, 16.606], [8.382, 7.551, 12.689], [7.669, 1.709, 18.996], [0.596, 8.563, 22.682], [5.906, 2.175, 17.067], [3.956, 2.884, 17.241], [0.714, 2.596, 17.292], [7.587, 1.882, 21.144], [5.844, 9.716, 22.245], [7.588, 7.049, 18.939], [4.632, 10.077, 17.494], [5.839, 0.474, 20.662], [7.582, 5.759, 22.622], [7.591, 7.133, 21.149], [4.088, 0.507, 22.618], [2.332, 2.994, 20.864], [9.34, 0.473, 20.658], [2.328, 5.722, 20.666], [4.306, 6.672, 14.259], [4.26, 9.206, 14.866], [4.147, 6.872, 19.04], [4.372, 4.767, 17.699], [0.585, 5.755, 22.626], [2.343, 9.716, 22.25], [9.199, 1.53, 16.844], [9.334, 3.001, 20.856], [9.73, 3.992, 17.622], [1.848, 9.115, 17.139], [7.327, 9.808, 18.267], [10.127, 5.841, 13.68], [2.014, 2.052, 14.19], [7.914, 4.925, 12.599], [3.884, 4.832, 13.638], [9.237, 1.936, 14.77], [0.367, 1.504, 18.902], [7.715, 9.243, 15.268], [7.047, 3.771, 13.64]]}, "structure_after_r2SCAN": {"cell_angstrom": [10.5, 10.5, 28.0], "elements": "Si O Si O O O O O O Si O O Si O O O Si O O O Si O O O Si O O O O O Si O Si Si Si Si Si Si O O O O O Si Si O O O Si O O Si O Si Si O O Si O Si O O O O Si O O O O O Si O O O O Hf O O O O Hf O O Hf O Hf Hf O O O O O Hf O Hf O Hf O Hf Hf Hf O Hf O Hf O Hf O Hf O O Hf O O Hf O Hf O O O O O O Hf Hf Hf Hf O O O O Hf O O O O O O O O O Hf O O O O O O Ga O Sn Sn O O Ga", "tags": "11010110011110111000000011111010111100011100100100101001100110111001000112222112122212121111211211121212221122211211221112111221122222221111221211111111111", "positions_angstrom": [[6.272, 6.192, 15.502], [3.271, 3.532, 14.783], [9.562, 9.841, 6.606], [5.555, 4.931, 14.672], [8.583, 8.67, 5.997], [7.762, 2.473, 12.97], [0.338, 3.054, 15.058], [3.155, 3.699, 8.161], [9.185, 4.072, 5.901], [0.58, 5.716, 12.384], [2.282, 8.548, 13.201], [0.052, 9.427, 12.241], [7.311, 7.85, 9.862], [2.905, 9.26, 7.893], [3.671, 10.28, 10.259], [5.833, 3.714, 9.863], [2.693, 9.144, 9.504], [1.441, 1.63, 7.596], [7.373, 2.01, 6.08], [2.531, 6.176, 7.61], [7.741, 3.559, 6.532], [5.068, 5.57, 7.89], [2.299, 7.861, 5.67], [6.284, 1.317, 8.352], [0.708, 2.882, 11.378], [1.312, 2.849, 9.881], [8.919, 8.246, 10.213], [0.108, 4.361, 11.647], [9.956, 1.85, 11.548], [8.574, 0.166, 7.622], [4.678, 9.068, 10.824], [7.752, 3.458, 8.187], [1.066, 9.542, 13.594], [6.811, 2.629, 9.193], [5.464, 5.142, 10.547], [3.846, 8.486, 13.68], [7.122, 0.737, 7.095], [2.515, 6.272, 5.993], [0.587, 4.054, 7.616], [1.861, 2.537, 12.438], [4.749, 8.999, 12.43], [3.913, 5.4, 10.037], [2.121, 0.061, 5.692], [1.067, 1.28, 6.027], [8.493, 6.368, 13.334], [4.037, 5.784, 5.516], [10.129, 0.573, 5.693], [1.115, 9.007, 9.916], [3.575, 5.255, 8.445], [0.416, 9.106, 7.117], [5.23, 4.69, 12.16], [7.108, 8.424, 6.696], [3.664, 7.95, 10.119], [5.492, 5.781, 6.33], [1.964, 9.177, 6.567], [6.222, 8.966, 10.348], [9.71, 0.62, 14.091], [1.657, 3.068, 8.332], [7.347, 8.009, 8.256], [8.367, 1.573, 11.702], [7.745, 3.643, 15.177], [6.373, 9.893, 6.537], [2.091, 5.575, 12.865], [0.418, 6.92, 11.313], [10.428, 8.391, 10.892], [0.985, 2.749, 5.318], [1.237, 5.369, 5.445], [7.691, 2.035, 10.36], [6.233, 7.219, 6.064], [6.572, 4.59, 6.004], [0.334, 4.105, 6.015], [6.557, 6.383, 10.295], [9.454, 9.556, 17.51], [2.124, 8.701, 20.746], [0.361, 3.768, 22.561], [3.873, 7.587, 21.032], [5.618, 6.181, 20.546], [7.313, 4.83, 18.948], [5.85, 7.448, 16.495], [7.377, 0.961, 22.497], [5.572, 1.106, 18.448], [3.869, 3.772, 22.559], [0.367, 0.959, 22.503], [3.867, 2.336, 21.034], [1.814, 6.821, 16.552], [0.373, 7.585, 21.039], [8.974, 6.079, 18.48], [7.365, 3.77, 22.556], [0.082, 8.794, 14.695], [6.741, 5.314, 16.787], [8.974, 7.197, 16.796], [1.808, 0.37, 14.274], [9.115, 4.92, 22.134], [7.923, 10.585, 12.071], [5.71, 6.226, 18.43], [2.111, 0.924, 20.549], [9.007, 0.718, 18.457], [0.366, 7.035, 18.754], [7.544, 3.534, 17.323], [2.115, 4.919, 22.134], [2.953, 10.435, 16.242], [5.617, 3.452, 20.739], [0.332, 8.13, 16.646], [3.865, 6.211, 22.5], [0.363, 2.334, 21.032], [3.879, 9.02, 22.56], [7.546, 8.728, 16.955], [7.565, 6.6, 14.661], [5.618, 4.921, 22.128], [7.372, 9.02, 22.558], [5.623, 8.704, 20.737], [8.6, 9.53, 13.572], [1.898, 4.212, 17.825], [9.116, 6.18, 20.553], [2.348, 6.177, 18.296], [3.978, 2.389, 18.858], [9.126, 10.172, 22.13], [9.126, 8.702, 20.745], [2.289, 1.908, 16.476], [8.407, 7.793, 12.642], [7.46, 2.147, 18.895], [0.378, 9.017, 22.566], [5.693, 2.57, 16.947], [3.75, 3.297, 17.077], [0.498, 3.002, 17.181], [7.368, 2.336, 21.028], [5.626, 10.169, 22.129], [7.36, 7.473, 18.835], [4.413, 10.42, 17.507], [5.62, 0.928, 20.546], [7.364, 6.213, 22.506], [7.373, 7.587, 21.033], [3.87, 0.961, 22.502], [2.114, 3.448, 20.749], [9.121, 0.927, 20.542], [2.109, 6.176, 20.55], [4.296, 6.975, 14.06], [4.043, 9.428, 14.944], [3.945, 7.283, 18.92], [4.178, 5.16, 17.592], [0.367, 6.209, 22.511], [2.124, 10.17, 22.134], [8.985, 1.922, 16.754], [9.115, 3.454, 20.74], [9.526, 4.393, 17.522], [1.607, 9.513, 17.173], [7.121, 10.255, 18.183], [10.061, 6.01, 13.639], [1.87, 2.319, 14.231], [7.864, 5.167, 12.501], [3.797, 5.104, 13.599], [9.029, 2.275, 14.679], [0.16, 1.937, 18.799], [7.514, 9.548, 15.196], [6.832, 4.077, 13.466]]}, "run_times": ["melt and quench of 2 cells with the learned potential PET-MAD, 64 runs (155 atoms): 1,915 to 4,981 s each on 4 vCPUs (AMD EPYC, Intel Xeon).", "r²SCAN relaxation, 128 runs (155 atoms): 108 to 999 s each on 16 vCPUs (AMD EPYC, Intel Xeon).", "HSE06 single point, 4 runs (155 atoms): 549 to 798 s each on 16 vCPUs (AMD EPYC, Intel Xeon)."]}